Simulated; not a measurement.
{"formula": "SnI2", "space_group": "C2/m", "property": "Seebeck coefficient against doping and temperature", "of": {"carriers": "electrons"}, "method": {"name": "Boltzmann equation at a constant relaxation time, on HSE06's bands with spin–orbit coupling, as our own script fitted them to its levels and r²SCAN's", "program": "The DFT code and BoltzTraP2 26.3.1", "known_error": "In our only tests with gaps over 1 eV in r²SCAN, on three oxides and TiCoSb, whose gaps reach 2.2 eV, it fell short of all 14 measured coefficients, typically by a third. Our checks add no k-points between the lines that a note describes, so a value can occasionally be off by several times what they show, above all where many bands cross near an edge, as in a supercell."}, "notes": ["Each mass is that of one parabolic band with as many electrons and the same conductivity or Seebeck coefficient.", "The values without an axis are for grains of all orientations side by side. In so low a symmetry the axes are the conductivity's principal ones, which are found anew at each doping and temperature.", "While one sign of carrier conducts, the coefficient depends on how the relaxation time changes with energy, and not on its length. The second set of values has scattering in proportion to the density of states, which in doped crystals missed measurements by more, nearly always falling short, and sometimes had the wrong sign.", "Doping only moves the Fermi level in the static crystal's bands, which is crude at 10²¹ per cm³. Phonon drag and polarons are left out, and whether the crystal can be so doped or so heated isn't calculated.", "The remaining notes are on the crystal's structure and ground state.", "The gap of a halide in r²SCAN+rVV10 is typically 25 to 35% too narrow, by our tests.", "With spin–orbit coupling a gap in r²SCAN+rVV10 is usually too narrow, so it needn't be nearer the real one than the gap without."], "structure": {"cell": {"a": 14.224, "b": 4.447, "c": 10.924, "beta": 92.15}, "sites": [["Sn", "2a", 0, 0, 0], ["Sn", "4i", 0.267, 0, 0.308], ["I", "4i", 0.0787, 0, 0.7308], ["I", "4i", 0.3528, 0, 0.9224], ["I", "4i", 0.3604, 0, 0.5609]], "relaxed_in": "r²SCAN+rVV10", "starting_structure": "a calculated one from the Materials Project"}, "values": {"net_doping_per_cm3": [1e+18, 1e+19, 1e+20, 1e+21], "seebeck_coefficient_microvolt_per_K": {"300 K": [-391, -204, -91, -31], "600 K": [-527, -335, -180, -56], "900 K": [-614, -418, -237, -82]}, "seebeck_coefficient_with_scattering_by_density_of_states_microvolt_per_K": {"300 K": [-333, -147, -8, -15], "600 K": [-428, -233, -63, -5], "900 K": [-500, -303, -120, -9]}, "seebeck_coefficient_by_axis_microvolt_per_K": {"best conducting": {"300 K": [-390, -204, -89, -26], "600 K": [-522, -330, -173, -47], "900 K": [-605, -409, -227, -70]}, "second": {"300 K": [-386, -198, -85, -39], "600 K": [-512, -321, -203, -70], "900 K": [-644, -448, -266, -96]}, "third": {"300 K": [-403, -217, -103, -33], "600 K": [-560, -365, -171, -61], "900 K": [-604, -407, -226, -94]}}, "conductivity_over_relaxation_time_1e18_per_ohm_m_s": {"300 K": [0.067, 0.64, 5.1, 30], "600 K": [0.052, 0.51, 4.3, 25], "900 K": [0.038, 0.38, 3.4, 22]}, "conductivity_over_relaxation_time_by_axis_1e18_per_ohm_m_s": {"best conducting": {"300 K": [0.12, 1.1, 8.8, 46], "600 K": [0.089, 0.87, 7.3, 39], "900 K": [0.064, 0.63, 5.6, 33]}, "second": {"300 K": [0.051, 0.49, 3.6, 28], "600 K": [0.036, 0.35, 3.1, 24], "900 K": [0.028, 0.27, 2.6, 20]}, "third": {"300 K": [0.032, 0.32, 2.9, 15], "600 K": [0.03, 0.3, 2.6, 13], "900 K": [0.024, 0.23, 2.0, 12]}}, "undoped_seebeck_coefficient_microvolt_per_K": {"900 K": -417}, "undoped_seebeck_coefficient_with_scattering_by_density_of_states_microvolt_per_K": {"900 K": -852}, "undoped_seebeck_coefficient_by_axis_microvolt_per_K": {"best conducting": {"900 K": -560}, "second": {"900 K": -152}, "third": {"900 K": -387}}, "undoped_conductivity_over_relaxation_time_1e18_per_ohm_m_s": {"900 K": 2e-05}, "undoped_conductivity_over_relaxation_time_by_axis_1e18_per_ohm_m_s": {"best conducting": {"900 K": 3.1e-05}, "second": {"900 K": 1.5e-05}, "third": {"900 K": 1.5e-05}}, "undoped_carriers_of_each_sign_per_cm3": {"900 K": 360000000000000.0}, "fermi_level_above_the_conduction_band_bottom_eV": {"300 K": [-0.05, 0.02, 0.14, 0.32], "600 K": [-0.18, -0.05, 0.09, 0.31], "900 K": [-0.34, -0.16, 0.03, 0.28]}, "conductivity_mass_in_electron_masses": {"300 K": [0.42, 0.44, 0.55, 0.94], "600 K": [0.54, 0.56, 0.65, 1.1], "900 K": [0.73, 0.74, 0.82, 1.3]}, "seebeck_mass_in_electron_masses": {"300 K": [0.45, 0.46, 0.69, 1.0], "600 K": [0.65, 0.67, 0.86, 0.96], "900 K": [0.85, 0.86, 0.94, 0.96]}, "highest_power_factor_over_relaxation_time_1e10_W_per_m_K2_s": {"300 K": 9.0, "600 K": 18, "900 K": 24}, "doping_at_that_power_factor_per_cm3": {"300 K": 4e+20, "600 K": 3e+20, "900 K": 3e+20}, "seebeck_coefficient_at_that_power_factor_microvolt_per_K": {"300 K": -75, "600 K": -124, "900 K": -159}, "with_a_coefficient_of_at_least_100_microvolt_per_K": {"highest_power_factor_over_relaxation_time_1e10_W_per_m_K2_s": {"300 K": 3.5}, "doping_at_that_power_factor_per_cm3": {"300 K": 6e+19}, "seebeck_coefficient_at_that_power_factor_microvolt_per_K": {"300 K": -100}}, "gap_of_these_bands_eV": 2.01}, "ground_state": {"method": "r²SCAN+rVV10", "program": "dft", "energy_above_hull_meV_per_atom": 0, "magnetic_order": "none"}, "notes_on_the_results": {"notes": ["The bands are r²SCAN's, corrected by a fit to HSE06's own levels at 36 k-points. Near the edges the fit misses a point that is left out of it by about 4 meV, on average.", "The bands have a gap of 2.01 eV, against a gap of 1.70 eV in r²SCAN with spin–orbit coupling.", "Within 0.3 eV of their bottom, the conduction bands have minima at the zone-boundary point k = (1, 0, −0.5) (one valley), at Γ (one valley, 0.17 eV higher) and at a point near k = (0.14, 0.24, 0.39) (2 valleys, 0.22 eV higher). Here k is in the reciprocal axes of the conventional cell. Valleys with a barrier of under 15 meV between them count as one. Where two bands cross, the interpolation can make the crossing look like a valley.", "The sums count the calculated bands' states within 1.2 eV of the band edges, with BoltzTraP2's limit on the Fermi function's argument (fd._FD_XMAX) set to 60. For the second set, our script finds the mean squared velocity at each energy in bins of 0.005 meV, on up to eight randomly shifted k-meshes.", "BoltzTraP2 interpolated the bands from 1,236 k-points that symmetry leaves distinct, and misses further points near the edges by about 1 meV. The crystal's lattice planes lie up to 10.9 Å apart, so each k-point near a band edge was put on a line of 16 across the zone, at right angles to those planes. As a check, the sums were repeated with lines of half as many, and with a Fourier series that is smoother from one line to the next, each time with other random shifts. That changes the given tables of Seebeck coefficients and conductivities by 1% or less, with a coefficient's size taken as at least 86 μV/K and at most 500.", "The undoped values hang on the gap, and the coefficient above all on the assumption that electrons and holes have the same relaxation time. At 900 K they hold only for a perfect crystal, since a real one's defects can outnumber so few carriers. At 300 and 600 K so few carriers cross the gap that they aren't given.", "The highest power factor is sought among the dopings of 10¹⁷ to 10²¹ per cm³ that give the coefficient the carriers' own sign, and leave the Fermi level within 0.5 eV of the gap. At 300 K its coefficient is under 100 μV/K in size, so the carriers' own conduction of heat would leave a poor thermoelectric."]}, "run_times": {"this_property": ["r²SCAN single point, 2 runs (9 atoms): 7 s (30 k-points) and 16 s (108 k-points) on 4 vCPUs (AMD EPYC).", "r²SCAN single point with band energies (9 atoms, 30 k-points, bands at 80 k-points): 6 s on 16 vCPUs (AMD EPYC).", "r²SCAN single point with band energies, 4 runs (9 atoms, 30 k-points): from 11 s (bands at 15 k-points) to 23 s (bands at 46 k-points) on 4 vCPUs (AMD EPYC), summing to 63 s.", "r²SCAN+SOC single point with band energies, 6 runs (9 atoms, 30 k-points): from 16 s to 42 s (both of those: bands at 59 k-points) on 16 vCPUs, summing to 3.2 min.", "Gaussian-process model of a hybrid's correction to the bands, 3 runs: 2 s each on 4 vCPUs (AMD EPYC), summing to 6 s.", "HSE06+SOC single point with band energies, 2 runs (9 atoms, 12 k-points, light settings): 78 s (bands at 12 k-points) and 99 s (bands at 18 k-points) on 16 vCPUs (AMD EPYC).", "r²SCAN+SOC single point with band energies, 10 runs (9 atoms, 30 k-points): from 40 s (bands at 98 k-points) to 3.0 min (bands at 99 k-points) on 16 vCPUs (Intel Xeon), summing to 17 min.", "BoltzTraP2, band interpolation and Boltzmann transport, 3 runs (9 atoms, 9 bands): from 13 s (623 irreducible k-points) to 27 s (1,236 irreducible k-points) on 4 vCPUs (AMD EPYC), summing to 64 s.", "BoltzTraP2, band interpolation and search for valleys (9 atoms, 9 bands, 260 irreducible k-points): 4 s on 4 vCPUs (AMD EPYC).", "Together these used 6.3 vCPU-hours."]}}